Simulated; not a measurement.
{"formula": "LiAg2PS4", "space_group": "I-4", "property": "effective masses", "method": {"name": "r²SCAN without spin–orbit coupling or phonons, as the bare bands' conductivity masses, averaged over each edge's carriers at 300 K", "program": "The DFT code and BoltzTraP2 26.3.1", "known_error": "In our tests against HSE06 with spin–orbit coupling, r²SCAN's mean masses were 8% off for the electrons of 12 semiconductors and 13% off for the holes of nine, which were mostly too light."}, "notes": ["A carrier's mass is the harmonic mean over directions.", "The distance to the next band is the least at one k-point, among the states within 0.1 eV of the edge.", "Coordinates of k are in the reciprocal axes of the conventional cell.", "The remaining notes are on the crystal's structure and ground state.", "r²SCAN puts Cu's and Ag's filled d levels too high, so such a compound's gap is typically 0.6 to 1.1 eV too narrow, and can close."], "structure": {"cell": {"a": 5.622, "c": 10.518}, "sites": [["Li", "2a", 0, 0, 0], ["Ag", "2b", 0, 0, 0.5], ["Ag", "2c", 0, 0.5, 0.25], ["P", "2d", 0, 0.5, 0.75], ["S", "8g", 0.2004, 0.2804, 0.8642]], "relaxed_in": "r²SCAN", "starting_structure": "a calculated one from the Alexandria database"}, "values": {"electron_mass_mₑ": 0.36, "electron_masses_by_direction_mₑ": {"in the ab plane": 0.33, "along c": 0.45}, "electron_density_of_states_mass_mₑ": 0.35, "effective_density_of_conduction_states_at_300_K_per_cm3": 5.1e+18, "conduction_bottom_at": "Γ", "distance_to_the_next_conduction_band_eV": 0.54, "hole_mass_mₑ": 1.2, "hole_masses_by_direction_mₑ": {"in the ab plane": 1.0, "along c": 1.8}, "hole_density_of_states_mass_mₑ": 2.8, "effective_density_of_valence_states_at_300_K_per_cm3": 1.2e+20, "valence_top_at": "near k = (0.55, 0.04, 0)", "distance_to_the_next_valence_band_eV": 0.58}, "ground_state": {"method": "r²SCAN", "program": "dft", "energy_above_hull_meV_per_atom": 9, "magnetic_order": "none"}, "run_times": {"this_property": ["r²SCAN single point with band energies, 3 runs (8 atoms, 4×4×4 k-mesh): from 7 s (bands at 1 k-point) to 27 s (bands at 67 k-points) on 4 vCPUs (Intel Xeon), summing to 46 s.", "r²SCAN single point with band energies, 4 runs (8 atoms, 4×4×4 k-mesh): from 8 s (bands at 253 k-points) to 18 s (bands at 320 k-points) on 16 vCPUs (Intel Xeon), summing to 49 s.", "BoltzTraP2, band interpolation and Boltzmann transport (8 atoms, 3 bands, 608 irreducible k-points): 37 s on 4 vCPUs (AMD EPYC).", "Together these used 19 vCPU-minutes."]}}